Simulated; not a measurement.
{"formula": "TlAlGeS3", "space_group": "P2_1/m", "property": "point defect", "of": {"defect": "Mn on Ge's site"}, "method": {"name": "HSE06 supercell at one k-point, with the atoms held where r²SCAN left them after a search in PBEsol, and corrected for its size", "program": "VASP 6.6.1, with our DFT code for the band gap and the permittivities, our DFT code for the step to the valence-band top, and pydefect 0.10.1 for the correction", "known_error": "Twelve levels of V to Ni in five semiconductors, none an oxide or halide, lay 0.2 eV too near the valence band on average and up to 0.75. Any check of this hybrid's levels against measurement, here or in the notes, used r²SCAN's step from the supercell's highest filled level to the valence-band top. None was repeated with the hybrid's own step, which is used here. That step is calculated in our DFT code, and is taken to be the same in VASP."}, "notes": ["Charges from +3 to −3 were calculated, in a supercell of 48 atoms whose images lie 10.5 Å apart. There, at one mean-value k-point, away from Γ, VASP relaxed 40 defect structures with PBEsol, and then, with r²SCAN, the best at each charge that the defect held. A relaxation stops, often at its first step in the second functional, once it is predicted to gain under 4 meV more in the first or 8 meV in the second, and that gain is counted. One that runs out of steps may have up to 50 meV left. The size correction (after Kumagai and Oba) uses a static permittivity of 14 to 29 by axis.", "Only the nearest neighbours are listed, so longer bonds may be left out.", "The remaining notes are on the crystal's structure and ground state.", "With spin–orbit coupling a gap in r²SCAN is usually too narrow, so it needn't be nearer the real one than the gap without."], "caution": "The crystal's structure or ground state is in some doubt; see the notes after the results.", "values": {"host_band_gap_eV": 1.11, "stable_charges": [0, -2], "further_charges_may_be_stable": true, "transition_levels": [{"charges": "0/-2", "above_valence_band_eV": 0.84, "below_conduction_band_eV": 0.27}]}, "structure": {"cell": {"a": 8.073, "b": 3.593, "c": 10.081, "beta": 110.19}, "sites": [["Tl", "2e", 0.2228, 0.25, 0.2556], ["Al", "2e", 0.6257, 0.25, 0.1481], ["Ge", "2e", 0.1456, 0.25, 0.5592], ["S", "2e", 0.152, 0.25, 0.7917], ["S", "2e", 0.5937, 0.25, 0.9055], ["S", "2e", 0.6422, 0.25, 0.3962]], "relaxed_in": "r²SCAN", "starting_structure": "a calculated one from the Open Quantum Materials Database"}, "ground_state": {"method": "r²SCAN", "program": "our DFT code", "energy_above_hull_meV_per_atom": 59, "magnetic_order": "none"}, "notes_on_the_results": {"notes": ["VASP then ran HSE06 on seven of the defect's structures and on the perfect cell, with the atoms held. Those are the states that were stable in r²SCAN or might become so, with any other spin that lay lowest in PBEsol but that neither of the two could hold, and the hybrid hasn't tested any other charge. The valence-band top is the perfect cell's highest level, moved by HSE06's own step from its k-point to the true top, and the gap of 1.1 eV is HSE06's by our DFT code. These values leave out spin–orbit coupling, which narrows the ground state's gap by 0.20 eV. The step from the perfect cell's highest filled level to the valence-band top is 0.22 eV, by two HSE06 runs in our DFT code on r²SCAN's structures: the perfect supercell at its one k-point, and the crystal's own cell on a k-mesh. Having only one k-point shifts that level, usually downwards through the exact exchange, and counting the step from it cancels that error.", "As the Fermi level rises through the gap, the defect's charge goes from 0 to −2. (0/−2) lies 0.84 eV above the valence-band top and 0.27 eV below the conduction-band bottom. It takes more than one electron at once (negative U), and there the charge −1 lies 0.14 eV higher. No positive state was found to be stable in the gap.", "Counting from the valence-band top, the study from r²SCAN's energies, in the same gap, has (0/−2) at 0.76 eV.", "At a charge of 0, with five unpaired electrons and 97% of the atoms' spin on one Mn, it has 3 S at 2.36 to 2.43 Å and 2 Ge at 2.86 Å, where Ge had 3 S at 2.33 to 2.42 Å and 2 Ge at 2.87 Å. At a charge of −2, with five unpaired electrons and 95% of the atoms' spin on one Mn, it has 3 S at 2.39 Å and 2 Ge at 2.63 Å, where Ge had 3 S at 2.33 to 2.42 Å.", "In HSE06 some of the charge is in a band at a charge of +3 and +2, so those are left out.", "Where Mn has a partly filled d or f shell, its levels are less sure, since its structures and spins come from semilocal functionals, and a hybrid too can misplace such a shell. At a charge of +1 a state with four unpaired electrons lay lowest in PBEsol, but had some of its charge in a band. So the one that was kept, with two unpaired electrons, may be an excited state, and that charge more stable than it seems. That near the conduction-band bottom, and at so high a charge, (0/−2) may not lie in the gap at all, given the error of the correction for the cell's size.", "These further numbers aren't settled. A state at a charge of +1 isn't counted, since a carrier is held only weakly or loosely, and a distortion that wasn't calculated might trap it. If it is counted, then by HSE06's own states, at +3, +2, +1, 0, −1, −2 and −3, the uncounted state at a charge of +1 misses being stable by 0.09 eV. The energy of so spread a hole depends on the cell. At its one k-point, the perfect crystal's highest filled level lies 0.22 eV below the valence-band top, and the hole gains up to 0.12 eV by exchange with itself.", "The remaining notes are on the crystal's structure and ground state.", "Without spin–orbit coupling, a narrow gap in r²SCAN of a compound of Sb, Te, Hg or Tl can be too wide as well as too narrow."]}, "run_times": {"this_property": ["Our DFT code, r²SCAN single point, 2 runs (12 atoms): 10 s (40 k-points) and 19 s (144 k-points) on 4 vCPUs (Intel Xeon).", "Our DFT code, HSE06 single point with band energies (12 atoms, 70 k-points, bands at 5 k-points): 5.9 min on 16 vCPUs (Intel Xeon).", "Our DFT code, r²SCAN single point with band energies (12 atoms, 70 k-points, bands at 4 k-points): 11 s on 4 vCPUs (Intel Xeon).", "Our DFT code, r²SCAN DFPT Γ-point phonons, permittivity and Born charges with their ground state (12 atoms, 72 k-points, further k-points of its own for the field's response): 58 s on 16 vCPUs (AMD EPYC).", "Our DFT code, r²SCAN DFPT Γ-point phonons with their ground state (12 atoms, 336 k-points): 74 s on 16 vCPUs (Intel Xeon).", "pydefect, finite-size charge corrections, 50 runs: 1 to 3 s each on 4 vCPUs, summing to 1.7 min.", "Our DFT code, HSE06 single point of the perfect supercell for the step to the valence-band top (48 atoms, 1 k-point): 27 s on 16 vCPUs (Intel Xeon).", "Our DFT code, HSE06 single point with band edges for the step to the valence-band top (12 atoms, 84 k-points): 31 s on 16 vCPUs (Intel Xeon).", "Its runs, timed or not, include those on the perfect crystal, and the semilocal search for the defect's structures."]}}